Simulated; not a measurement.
{"formula": "Rb5AuSb2", "space_group": "R-3m", "property": "band gap", "method": {"name": "HSE06, without phonons or spin–orbit coupling, but for the values that name the coupling", "program": "dft", "known_error": "In our tests on 150 semiconductors to which it gave 1 to 4 eV, HSE06 missed the measured gap by 0.3 eV on average, and was up to about 1 eV too narrow in ionic ones."}, "notes": ["The change that spin–orbit coupling makes to the gap is from HSE06 made self-consistent with it.", "In our tests on 16 gaps under 4 eV, HSE06 with the coupling was 0.2 eV narrower than measured on average, and it can be 1 eV narrower in an ionic crystal.", "Coordinates of k are in the reciprocal axes of the conventional cell."], "structure": {"cell": {"a": 6.137, "c": 29.273}, "sites": [["Rb", "3a", 0, 0, 0], ["Rb", "6c", 0, 0, 0.1365], ["Rb", "6c", 0, 0, 0.2837], ["Au", "3b", 0, 0, 0.5], ["Sb", "6c", 0, 0, 0.4096]], "relaxed_in": "r²SCAN+rVV10", "starting_structure": "a calculated one from the Alexandria database"}, "values": {"band_gap_eV": 1.43, "gap_type": "indirect", "valence_top_at": "zone-boundary point k = (0.5, 0, 0.5)", "conduction_bottom_at": "Γ", "least_direct_gap_eV": 1.68, "least_direct_gap_at": "Γ", "band_gap_with_spin_orbit_eV": 1.33, "least_direct_gap_with_spin_orbit_eV": 1.51}, "ground_state": {"method": "r²SCAN+rVV10", "program": "dft", "energy_above_hull_meV_per_atom": 0, "band_gap_eV": 1.25, "band_gap_with_spin_orbit_eV": 1.17, "magnetic_order": "none"}, "run_times": {"this_property": ["HSE06 single point with band energies, 2 runs (8 atoms): 8 s (16 k-points, bands at 2 k-points) and 27 s (49 k-points, bands at 4 k-points) on 16 vCPUs.", "HSE06+SOC single point with band energies (8 atoms, 16 k-points, bands at 2 k-points): 1.9 min on 16 vCPUs (Intel Xeon).", "Together these used 39 vCPU-minutes."]}}